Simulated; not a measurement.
{"formula": "Li2Cr3PaN6", "space_group": "C2/m", "property": "magnetic ground state among collinear orders", "method": {"name": "r²SCAN", "program": "dft", "known_error": "On metals of V to Ni other than oxides and halides in our tests, it told rightly whether a magnet has a net moment or is an antiferromagnet in 82 of 96, made strong magnets' net moments 14% too large on average, and gave moments to 13 of 22 that have no magnetic order. Its competing phases and elements may have used any of our builds. Put on one zero, their energies agreed within 0.13 meV per atom in nine of ten, but about one magnetic run in fifty ended in another state."}, "notes": ["The moments are spins alone, and a site's is that within a sphere whose radius is about 0.4 of its atom's shortest bond.", "A label such as Cr1 counts that element's sites, in the structure's order.", "The values with spin–orbit coupling rest on a further run, with no atom moved and the spins started along c. All the others leave it out.", "The polarisation is averaged over about 0.1 eV.", "Moments that are too large can reverse the polarisation's sign, as they do in iron.", "Few compounds of Pa have been made, so a missing competing phase is likelier than usual.", "In our tests r²SCAN made most magnetic metals' net moments too large, a few by over half. A weak moment can be several times too large, and even a large one may not be real."], "caution": "Some of these results are doubtful; see the notes after them.", "structure": {"cell": {"a": 5.148, "b": 8.865, "c": 5.385, "beta": 106.97}, "sites": [["Li", "4g", 0, 0.1625, 0], ["Cr", "2c", 0, 0, 0.5], ["Cr", "4h", 0, 0.3188, 0.5], ["Pa", "2b", 0, 0.5, 0], ["N", "4i", 0.2653, 0, 0.2825], ["N", "8j", 0.2332, 0.1655, 0.7178]], "relaxed_in": "r²SCAN", "starting_structure": "a calculated one from the Alexandria database"}, "values": {"magnetic_order": "ferrimagnetic", "kind_of_order_is_decided_in_this_method": false, "net_moment_μB_per_formula_unit": 1.04, "magnetisation_T": 0.1, "site_moments_μB": {"Cr1": 1.81, "Cr2": [1.56, -2.1], "N1": -0.08, "N2": [-0.05, -0.11]}, "spin_polarisation_at_fermi_level_percent": 70, "with_spin_orbit": {"sizes_of_spin_moments_μB": {"Cr": {"from": 1.56, "to": 2.1}}, "net_spin_moment_μB_per_formula_unit": 1.05}, "without_it_on_the_same_k_points": {"sizes_of_spin_moments_μB": {"Cr": {"from": 1.56, "to": 2.1}}, "net_spin_moment_μB_per_formula_unit": 1.03}, "list_of_orders": [{"order": "spins opposed in all of the Cr1–Cr2 pairs at 2.89 Å, all of the Cr2–Cr2 pairs at 2.91 Å and all of the Cr1–Cr1 pairs at 5.38 Å", "energy_meV_per_magnetic_atom": -4.2}, {"order": "spins opposed in all of the Cr1–Cr2 pairs at 2.89 Å, all of the Cr2–Cr2 pairs at 2.91 Å and none of the Cr1–Cr1 pairs at 5.38 Å", "energy_meV_per_magnetic_atom": -4.1}, {"order": "spins opposed in half of the Cr1–Cr2 pairs at 2.89 Å, 1/4 of the Cr2–Cr2 pairs at 2.91 Å and none of the Cr1–Cr1 pairs at 5.38 Å", "energy_meV_per_magnetic_atom": -0.4}, {"order": "parallel spins", "energy_meV_per_magnetic_atom": 0}, {"order": "the ground state's order (spins opposed in half of the Cr1–Cr2 pairs at 2.89 Å, all of the Cr2–Cr2 pairs at 2.91 Å and none of the Cr1–Cr1 pairs at 5.38 Å)", "energy_meV_per_magnetic_atom": 4.1}]}, "ground_state": {"method": "r²SCAN", "program": "dft", "energy_above_hull_meV_per_atom": 66}, "notes_on_the_results": {"notes": ["By their coarse meshes of k-points, the list's energies can be several meV off.", "The magnetic order is undecided, since most of the net moment is that of Cr spins, alone or in chains or layers, on which the other spins' couplings largely cancel, and no order was obtained that differs only in that these alternate. The values are for the one that ends lowest. Spins are opposed in half of the Cr1–Cr2 pairs at 2.83 Å and in all of the Cr2–Cr2 pairs at 2.85 Å.", "This is the lowest state found from 20 collinear starts. The list's distances and energies, per Cr, are from rougher runs with fewer k-points, on the structure relaxed from parallel spins. With the two compared states relaxed and with the full k-points, this state lies 43 meV per Cr below parallel spins. The order that is lowest in the list ends 22 meV per Cr above this one. The list leaves out further states, from +3.6 up.", "In its magnetic order, a distortion shifts atoms by up to 0.05 Å, which is averaged out in the structure that is given. Before that averaging, half of Cr2 has 6 N (2 at 1.90, 2 at 2.03 and 2 at 2.17 Å) and half has 6 N (2 at 2.02, 2 at 2.08 and 2 at 2.12 Å).", "It isn't a half-metal: the minority spin has a gap of 1.03 eV, but the Fermi level lies 0.13 eV below it. DFT can miss strong correlation in the 5f bands of protactinium, so the real states at the Fermi level may be quite different.", "Without a U, r²SCAN may turn an insulating nitride with moments into a metal: in our tests HSE06 opened a gap of over 0.3 eV in 12 of 40 such metals."]}}